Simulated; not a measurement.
{"formula": "PbHg3Br8", "space_group": "C2/m", "property": "relaxed structure and formation energy", "method": {"name": "r²SCAN+rVV10", "program": "dft", "known_error": "On layered crystals in our tests, it missed measured formation enthalpies by 0.08 eV per atom and volumes by 1.9% on average. Its competing phases and elements may have used any of our builds. Put on one zero, their energies agreed within 0.13 meV per atom in nine of ten, but about one magnetic run in fifty ended in another state."}, "notes": ["A learned potential took the relaxation's first steps, and DFT finished it. No distortion of lower symmetry was looked for, except any that an order of spins or orbitals brings, so the crystal may be unstable against one.", "The values with spin–orbit coupling rest on a further run, with no atom moved. All the others leave it out. In our tests on four compounds of Pb, formation energies lay 0.12 eV per atom below measured enthalpies on average without the coupling, and 0.03 below with it.", "The hull is built from a list of measured and predicted phases of these elements, in the same method. Most of those were relaxed by a learned potential and then loosely by DFT, which in a few left the potential's cell as it was.", "Without spin–orbit coupling, which lowers free atoms of Tl, Pb, Bi and Po, the cohesive energy is too high.", "A label such as Hg1 counts that element's sites, in the structure's order.", "The formation energy is relative to fcc Pb, solid Hg and solid Br₂.", "Our list of phases has no other structure of this formula, so none was compared."], "caution": "Some of these results are doubtful; see the notes after them.", "structure": {"cell": {"a": 12.895, "b": 8.744, "c": 8.221, "beta": 124.4}, "sites": [["Pb", "2a", 0, 0, 0], ["Hg", "2b", 0, 0.5, 0], ["Hg", "4f", 0.25, 0.25, 0.5], ["Br", "4i", 0.2633, 0, 0.7837], ["Br", "4i", 0.2775, 0, 0.2898], ["Br", "8j", 0.0054, 0.2421, 0.2698]], "relaxed_in": "r²SCAN+rVV10", "before_relaxation": {"source": "a calculated one from the Alexandria database", "space_group": "C2/m", "cell": {"a": 13.707, "b": 9.211, "c": 8.807, "beta": 127.55}, "sites": [["Pb", "2a", 0, 0, 0], ["Hg", "2b", 0, 0.5, 0], ["Hg", "4f", 0.25, 0.25, 0.5], ["Br", "4i", 0.2686, 0, 0.7795], ["Br", "4i", 0.2739, 0, 0.3037], ["Br", "8j", 0.0102, 0.2361, 0.26]]}}, "values": {"formation_energy_eV_per_atom": -0.638, "energy_above_hull_meV_per_atom": 32, "cohesive_energy_eV_per_atom": 2.07, "band_gap_eV": 1.79, "gap_is_direct": false, "least_direct_gap_eV": 2.0, "density_g_per_cm3": 6.29, "volume_Å3_per_atom": 31.87, "magnetic_order": "none", "formation_energy_with_spin_orbit_eV_per_atom": -0.609, "band_gap_with_spin_orbit_eV": 1.77, "least_direct_gap_with_spin_orbit_eV": 1.95, "dimensions_of_bonding": 2, "is_polar": false, "nearest_neighbours_Å": {"Hg–Br": 2.52, "Pb–Br": 2.97}, "neighbours": {"Pb": "6 Br (2 at 2.97 and 4 at 3.04 Å) [PbBr₆ octahedron, angles 84 to 96°]", "Hg1": "6 Br (2 at 2.52 and 4 at 3.14 Å, the nearest two 180° apart)", "Hg2": "6 Br (2 at 2.61, 2 at 2.93 and 2 at 3.13 Å, the nearest two 180° apart)", "Br1": "3 Hg (1 at 2.52 and 2 at 3.13 Å)", "Br2": "2 Hg at 2.93 Å and 1 Pb at 2.97 Å", "Br3": "2 Hg at 2.61 and 3.14 Å and 1 Pb at 3.04 Å"}, "lowest_mixture_of_other_formulas": [{"formula": "HgBr2", "space_group": "Cmc2_1", "share_of_atoms": 0.75, "formation_energy_eV_per_atom": -0.542, "structure_is_from": "the Materials Project"}, {"formula": "PbBr2", "space_group": "Pnma", "share_of_atoms": 0.25, "formation_energy_eV_per_atom": -1.055, "structure_is_from": "the Materials Project"}], "energy_above_that_mixture_meV_per_atom": 32}, "notes_on_the_results": {"notes": ["Through its 6 Br, Pb shares edges with 6 Hg. Through its 6 Br, each Hg shares edges with 2 Pb and 4 Hg.", "The strongest bonds, judged by their lengths, form layers and separate HgBr₂ groups, and the shortest contact between those is Hg–Br at 3.13 Å.", "No moments survive from a start with parallel spins.", "The band gap is indirect, from the zone-boundary point k = (1, 0, 0) to Γ. The least direct gap lies at Γ. Here k is in the reciprocal axes of the conventional cell.", "Spin–orbit coupling narrows the gap in r²SCAN+rVV10 little, if at all. In our tests on such compounds of Pb, Bi or Po, that gap was typically 20 to 30% narrower than HSE06's, which may itself be too wide."]}, "run_times": {"relaxation_and_ground_state": ["The learned potential PET-MAD, first guess at the structure, which DFT may not use (12 atoms): 8 s on 4 vCPUs (AMD EPYC).", "r²SCAN+rVV10 single point, 2 runs (12 atoms): 12 s (18 k-points) and 15 s (24 k-points, spin-polarised) on 4 vCPUs (Intel Xeon).", "r²SCAN+rVV10 relaxation, 2 runs (12 atoms): 6 s (105 k-points, 2 steps) and 11 s (24 k-points, 8 steps) on 16 vCPUs (Intel Xeon).", "r²SCAN+rVV10 single point with band energies (12 atoms, 24 k-points, bands at 63 k-points): 11 s on 16 vCPUs (Intel Xeon).", "r²SCAN+rVV10 single point with band energies (12 atoms, 24 k-points, bands at 10 k-points): 14 s on 4 vCPUs (Intel Xeon).", "r²SCAN+rVV10+SOC single point with band energies (12 atoms, 18 k-points, bands at 12 k-points): 9 s on 16 vCPUs (Intel Xeon).", "Together these used 13 vCPU-minutes."]}}